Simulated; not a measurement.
{"formula": "KGaSnSe4", "space_group": "I222", "property": "relaxed structure and ground state", "method": {"name": "BEEF-vdW", "program": "VASP 6.6.1", "in_general": "The crystal is relaxed with density functional theory in VASP, a plane-wave PAW code, using BEEF-vdW, a nonlocal van der Waals functional that was trained on molecules, solids and surfaces, with spin. DFT starts from a learned potential's guess (PET-MAD or PET-OMat) where that lies near the starting structure, and from the starting structure too where the guess goes far. A few collinear magnetic orders are tried wherever a moment survives, and the relaxation keeps the starting symmetry unless such an order lowers it. All this is at 0 K, for perfectly ordered crystals, without zero-point energy, spin–orbit coupling or a Hubbard U. VASP gives the energies, forces and stresses, and our own optimiser moves the atoms and the cell, with the stress corrected for the finite cutoff.", "caveats": ["The real crystal is tetragonal, of the TlSe type, with Ga and Sn mixed on one site and half its K sites empty. This is an ordered model of it, in I222."]}, "structure": {"cell": {"a": 6.574, "b": 8.53, "c": 8.521}, "sites": [["K", "2a", 0, 0, 0], ["Ga", "2c", 0, 0, 0.5], ["Sn", "2d", 0, 0.5, 0], ["Se", "8k", 0.2378, 0.1616, 0.6567]], "relaxed_in": "BEEF-vdW", "starting_structure": "a guess, made by ordering the partly filled sites of an entry of the Crystallography Open Database", "before_relaxation": {"space_group": "I222", "cell": {"a": 6.403, "b": 8.186, "c": 8.186}, "sites": [["K", "2a", 0, 0, 0], ["Ga", "2c", 0, 0, 0.5], ["Sn", "2d", 0, 0.5, 0], ["Se", "8k", 0.235, 0.1625, 0.6625]]}}, "values": {"volume_Å3_per_atom": 34.13, "density_g_per_cm3": 3.78, "formation_energy_eV_per_atom": -0.729, "band_gap_eV": 1.67, "least_direct_gap_eV": 1.67, "magnetic_order": "none"}, "notes_on_the_results": {"notes": ["Relaxed KGaSnSe₄: space group I222, 7 atoms in the primitive cell, 34.13 Å³ per atom, 3.78 g/cm³", "Neighbours: K has 8 Se (4 at 3.59 and 4 at 3.62 Å). Ga has 4 Se at 2.48 Å [GaSe₄ tetrahedron, angles 102 to 115°]. Sn has 4 Se at 2.58 Å [SnSe₄ tetrahedron, angles 96 to 118°]. Se has 1 Ga at 2.48 Å, 1 Sn at 2.58 Å (Ga–Se–Sn 81°) and 2 K at 3.59 and 3.62 Å. The shortest Ga–Sn distance is 3.29 Å.", "Formation energy: −0.729 eV per atom, from bcc K (space group Im-3m), α-Ga (space group Cmce), grey Sn (space group Fd-3m) and trigonal Se (space group P3_121).", "Magnetism: no moments survive from a start with parallel spins.", "Band gap (BEEF-vdW): 1.67 eV, direct, at the zone-boundary point k = (0, 1, 0). Here k is in the reciprocal axes of the conventional cell."]}, "run_times": {"this_calculation": ["The learned potential PET-MAD, first guess at the structure, which DFT may not use (7 atoms): 12 s on 4 vCPUs (AMD EPYC).", "VASP, BEEF-vdW single point, 2 runs (7 atoms): 41 s (3×3×3 k-mesh, spin-polarised, light settings) and 63 s (96 k-points) on 16 vCPUs (AMD EPYC).", "The learned potential PET-OMat, finite-difference Hessian to precondition DFT's relaxation (7 atoms): 11 s on 4 vCPUs (AMD EPYC).", "VASP, BEEF-vdW relaxation (7 atoms, 3×3×3 k-mesh, 3 steps): 3.0 min on 16 vCPUs (AMD EPYC).", "VASP, BEEF-vdW single point with band energies (7 atoms, 45 k-points, bands at 55 k-points): 72 s on 16 vCPUs (AMD EPYC).", "Together these used 96 vCPU-minutes."]}}